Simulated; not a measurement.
{"formula": "C2H2KN9", "space_group": "P2_1/c", "property": "relaxed structure and formation energy", "method": {"name": "r²SCAN+rVV10", "program": "dft", "known_error": "On molecular and organic crystals with hydrogen in our tests, none with a Hubbard U, it put 14 formation energies 0.1 eV per atom below their measured enthalpies, and made volumes 5% too small, on average. Its competing phases and elements may have used any of our builds. Put on one zero, their energies agreed within 0.13 meV per atom in nine of ten, but about one magnetic run in fifty ended in another state."}, "notes": ["A learned potential took the relaxation's first steps, and DFT finished it. No distortion of lower symmetry was looked for, except any that an order of spins or orbitals brings, so the crystal may be unstable against one.", "The hull is built from a list of measured and predicted phases of these elements, in the same method. Most of those were relaxed by a learned potential and then loosely by DFT, which in a few left the potential's cell as it was.", "An organic compound can lie far above the hull and still keep, since its bonds change only over high barriers.", "The groups are judged by their atoms' distances, and leave out bonds to metals.", "A label such as C1 counts that element's sites, in the structure's order.", "The formation energy is relative to bcc K, graphite, N₂ molecules and H₂ molecules.", "Our list of phases has no other structure of this formula, so none was compared.", "The gap in r²SCAN+rVV10 is typically 20 to 30% too narrow, by our tests."], "values": {"formation_energy_eV_per_atom": 0.003, "energy_above_hull_meV_per_atom": 220, "cohesive_energy_eV_per_atom": 4.58, "band_gap_eV": 3.85, "gap_is_direct": false, "least_direct_gap_eV": 3.89, "density_g_per_cm3": 1.97, "volume_Å3_per_atom": 11.51, "magnetic_order": "none", "covalent_groups_of_non_metals_per_formula_unit": {"C2H2N9": 1}, "dimensions_of_bonding": 3, "is_polar": false, "nearest_neighbours_Å": {"N–H": 1.01, "N–N": 1.28, "C–N": 1.32, "K–N": 2.76}, "neighbours": {"K": "10 N at 2.76 to 3.29 Å [2 more N at 3.53 to 3.60 Å]", "C1 and C2": "3 N at 1.32 to 1.38 Å", "N1 and N7": "1 C at 1.33 to 1.34 Å, 1 N at 1.34 to 1.36 Å (C–N–N 103 to 106°) and 2 K at 2.82 to 2.94 Å", "N2 and N5": "2 N at 1.28 to 1.37 Å (106 to 110° apart) and 1 K at 3.15 to 3.28 Å", "N3": "2 N at 1.30 and 1.34 Å (110° apart) and 2 K at 2.76 and 2.89 Å", "N4": "1 C at 1.33 Å, 1 N at 1.34 Å (C–N–N 103°) and 1 K at 2.92 Å", "N6": "2 C at 1.36 and 1.38 Å and 1 N at 1.37 Å", "N8": "2 H at 1.01 and 1.03 Å (121° apart) and 1 C at 1.32 Å", "N9": "2 N at 1.28 and 1.36 Å (113° apart)", "H1": "1 N at 1.03 Å, facing 1 N at 1.85 Å (N–H···N 170°)", "H2": "1 N at 1.01 Å, facing 1 N at 2.17 Å (N–H···N 123°)"}, "shortest_distances_of_other_pairs_Å": {"K–C": 3.46, "K–K": 3.6}, "lowest_mixture_of_other_formulas": [{"formula": "N2", "space_group": "P4_2/mnm", "share_of_atoms": 0.381, "formation_energy_eV_per_atom": -0.047, "structure_is_from": "the Materials Project"}, {"formula": "C3H6N6", "space_group": "P2_1/c", "share_of_atoms": 0.357, "formation_energy_eV_per_atom": -0.23}, {"formula": "KC2N3", "space_group": "P2_1/c", "share_of_atoms": 0.143, "formation_energy_eV_per_atom": -0.284, "structure_is_from": "the Materials Project"}, {"formula": "K2CN2", "space_group": "C2/m", "share_of_atoms": 0.119, "formation_energy_eV_per_atom": -0.634, "structure_is_from": "the Materials Project"}], "energy_above_that_mixture_meV_per_atom": 220}, "structure": {"cell": {"a": 7.731, "b": 11.837, "c": 7.179, "beta": 101.21}, "sites": [["K", "4e", 0.1431, 0.238, 0.0725], ["C", "4e", 0.1813, 0.5604, 0.1977], ["C", "4e", 0.4889, 0.6022, 0.1745], ["N", "4e", 0.0158, 0.595, 0.1847], ["N", "4e", 0.0634, 0.0056, 0.253], ["N", "4e", 0.0495, 0.0762, 0.7942], ["N", "4e", 0.2086, 0.0443, 0.7644], ["N", "4e", 0.2845, 0.7303, 0.0669], ["N", "4e", 0.3134, 0.6249, 0.1465], ["N", "4e", 0.4329, 0.1919, 0.3872], ["N", "4e", 0.4342, 0.0083, 0.2505], ["N", "4e", 0.4363, 0.7332, 0.5492], ["H", "4e", 0.3007, -0.0005, 0.2416], ["H", "4e", 0.5057, 0.5511, 0.6979]], "relaxed_in": "r²SCAN+rVV10", "before_relaxation": {"source": "a measured one from the Crystallography Open Database", "space_group": "P2_1/c", "cell": {"a": 7.767, "b": 11.993, "c": 7.36, "beta": 101.9}, "sites": [["K", "4e", 0.1359, 0.2388, 0.0618], ["C", "4e", 0.1864, 0.5606, 0.1991], ["C", "4e", 0.4936, 0.6041, 0.1778], ["N", "4e", 0.0246, 0.5974, 0.1958], ["N", "4e", 0.0551, 0.0073, 0.2477], ["N", "4e", 0.055, 0.0758, 0.7867], ["N", "4e", 0.2131, 0.0445, 0.753], ["N", "4e", 0.2876, 0.7303, 0.0745], ["N", "4e", 0.319, 0.6256, 0.1506], ["N", "4e", 0.4287, 0.1929, 0.3794], ["N", "4e", 0.4297, 0.0109, 0.2493], ["N", "4e", 0.4389, 0.7326, 0.5585], ["H", "4e", 0.31, 0.0029, 0.239], ["H", "4e", 0.493, 0.5384, 0.713]]}}, "measured": ["Measured at 170 K: a = 7.767 Å, b = 11.993 Å, c = 7.360 Å and β = 101.90° (Wang et al., J. Mater. Chem. A, 2017; COD 7236633). The relaxed volume is 3.9% smaller. In the measured cell, the relaxed fractional coordinates put every atom but H within 0.10 Å of its measured place, and every H within 0.23 Å. A measured place of H is often rough, above all where it was found with X-rays, which hardly see H and put it too near the atom that it is bonded to."], "notes_on_the_results": {"notes": ["Through its 3 N, each C shares a corner with 1 C (C–N–C 128°). That count leaves out K.", "No moments survive from a start with parallel spins.", "The band gap is indirect, from the zone-boundary point k = (0, 0, 0.5) to a point near k = (0.39, 0, −0.42). The least direct gap lies at a point near k = (0.1, 0.05, −0.51). Here k is in the reciprocal axes of the conventional cell."]}, "run_times": {"relaxation_and_ground_state": ["The learned potential PET-MAD, first guess at the structure, which DFT may not use (56 atoms): 23 s on 4 vCPUs (AMD EPYC).", "r²SCAN+rVV10 single point, 2 runs (56 atoms): 14 s (12 k-points, spin-polarised) and 18 s (60 k-points) on 16 vCPUs (AMD EPYC).", "r²SCAN+rVV10 relaxation (56 atoms, 12 k-points, 13 steps): 30 s on 16 vCPUs (AMD EPYC).", "r²SCAN+rVV10 single point with band energies, 3 runs (56 atoms, 20 k-points): from 16 s (bands at 17 k-points) to 28 s (bands at 70 k-points) on 16 vCPUs (AMD EPYC), summing to 67 s.", "Together these used 36 vCPU-minutes."]}}